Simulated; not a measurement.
{"material": "LaSi on BeTe(110)", "family": "semiconductors under one contact", "design": {"semiconductor": "BeTe", "face": "(110)", "contact": "LaSi"}, "name": "LaSi on BeTe(110)", "semiconductor": "BeTe", "semiconductor_face": "(110)", "contact": "LaSi", "contact_structure": "FeB type", "contact_space_group": "Pnma", "spin": "none, so any magnetic order is left out", "terminating_element": null, "segregated_element": null, "method": "Periodic cells of alternating semiconductor and contact, each with two interfaces and its own orientation of the contact, which takes the strain. The learned potential PET-MAD chose each cell's endings and arrangement. Our DFT code then relaxed all but the semiconductor's middle in r²SCAN (PAW, 480 eV). A barrier joins r²SCAN's Fermi level to the bulk's HSE06 band edges through the electrostatic potential in that middle, with spin–orbit coupling in the valence edge. It and the interface energy are means of the cell's two interfaces. The interface energy is against the bulk semiconductor and the strained contact, whose strain energy is the learned potential's, at the chemical potentials given, which are in the middle of any range that is left free, and against the pure element for any added atoms. That with no reservoir has each cell at the potentials that favour it least, of those that the two crystals allow. A relaxation has settled once its forces are under 0.12 eV/Å and the next step promises under 0.03 eV, or once they are under 0.35 eV/Å and two steps have gained under 0.03 eV.", "check_against_measurements": {"summary": "The calculated electron barriers were compared with 84 published values, for cleanly laid metals and a few silicides on 16 semiconductors, and their difference between two semiconductors under one contact was 0.42 eV off (root mean square), or 0.38 eV without two partly finished cases. Diamond, SiC, GaN and ZnO were then set aside, as their barriers had been 0.6 to 1.2 eV off in separate checks of changing the contact, and on the other eleven it was 0.30 eV off, against 0.58 eV for predicting none, with barriers that were 0.16 eV too low on average, and nearly 0.4 eV on ZnS, ZnTe and CdTe. The difference between two contacts on one III–V crystal was worse than predicting none, and so was that between two nitrides or other such compounds on Si or Ge. On Ge, counting a later comparison, six of the seven contacts that were calculated under 0.35 eV measure 0.49 to 0.60. The ordered alloys, InAs, GaSb, AlSb, AlP, BP, BAs, BeTe, CdSe, the polar faces of CdS, compound contacts on any of these but Si and Ge, hole barriers, interface energies and the effect of changing the face are unchecked.", "properties": {"electron barrier": {"bar": "missed, with an error in a change of 0.42 eV, against a bar of 0.40 and 1.50 for predicting no change, once two partly finished cases are counted", "least_change_taken_as_resolved": "0.45 eV"}}, "failed": {"a barrier's change between two contacts on one III–V crystal": "an error in a change of 0.22 eV, against a bar of 0.40 and 0.17 for predicting no change", "a barrier's change between two nitrides or other such compounds on Si or Ge": "an error in a change of 0.36 eV, against a bar of 0.40 and 0.26 for predicting no change"}}, "notes": ["every interface is clean and at 0 K; the search lets the outer 3 to 4 Å of each crystal mix, which for a reactive metal can take up most or all of the contact, as that may be only 11 Å thick", "the search is short and can miss the lowest arrangement, and the barriers have no image lowering or band bending", "the k-mesh is shifted to leave out the zone's centre, so states at a band's very edge aren't sampled; a negative barrier means that the Fermi level lies in the band, and its size is rough", "VASP supplied the band edges' small steps from the k-mesh to the true extrema, and the spin–orbit shift"], "caution": "Some of these results are doubtful; see the notes after them.", "electron_barrier_eV": 1.52, "hole_barrier_eV": 0.89, "hse06_band_gap_eV": 2.41, "interface_energy_J_per_m2": -0.97, "interface_energy_with_no_reservoir_J_per_m2": -0.17, "values_are": "means over the cells", "cells_without_a_result": 0, "barrier_standard_error_eV": 0.32, "barrier_standard_error_is": "from the difference between a cell's two interfaces", "chemical_potentials_against_the_elements_eV": {"Be": -0.47, "Te": -0.47, "La": -0.8, "Si": -0.8}, "cells": [{"contact_face": "(010)", "contact_strains_percent": [-5.8, -6.8], "area_angstrom2": 45.3, "formula": "Be25La16Si15Te32", "electron_barrier_eV": 1.51, "hole_barrier_eV": 0.89, "interface_energy_J_per_m2": -1.15, "rough_electron_barriers_at_the_semiconductors_upper_and_lower_faces_from_the_field_in_its_middle_eV": [2.16, 0.87], "k_mesh": [6, 4, 1], "largest_force_eV_per_angstrom": 0.041, "relaxation_settled": true, "thickest_mixed_layer_angstrom": 2.5, "contact_atoms": 31, "contact_atoms_over_3.6_angstrom_from_the_semiconductors": 19, "structure_from_the_learned_potential": {"lattice_angstrom": [[0.0, 5.66, 0.0], [-8.005, 0.0, 0.0], [0.523, 2.769, 49.034]], "species": ["Si", "Si", "La", "La", "Si", "Si", "Te", "Te", "La", "La", "Te", "Te", "Be", "Be", "Be", "Te", "Te", "Te", "Te", "Be", "Be", "Be", "Be", "Te", "Te", "Te", "Te", "Be", "Be", "Te", "Te", "Be", "Be", "Te", "Te", "Be", "Be", "Te", "Te", "Be", "Be", "Te", "Te", "Be", "Be", "Te", "Te", "Be", "Be", "Te", "Te", "Be", "Be", "Te", "Te", "Be", "Be", "Te", "Be", "Be", "Te", "Te", "Te", "La", "La", "Te", "Te", "Si", "La", "La", "Si", "Si", "Si", "Si", "La", "La", "Si", "Si", "La", "La", "Si", "Si", "La", "La", "Si", "Si", "La", "La"], "cartesian_positions_angstrom": [[-1.822, 1.486, -20.843], [-5.889, 2.785, -20.538], [-7.048, 5.731, -19.953], [-2.941, 4.334, -20.015], [-0.191, 2.93, -19.869], [-1.0, 2.917, -17.68], [-1.267, 5.84, -17.538], [-5.181, 4.787, -17.316], [-3.813, 1.928, -16.683], [-7.707, 4.425, -15.181], [-5.998, 1.54, -14.197], [-1.911, 1.453, -14.086], [-3.973, 0.469, -13.5], [-6.037, 2.837, -11.997], [-1.971, 2.815, -11.989], [-4.001, 4.254, -12.026], [-0.002, 4.233, -11.981], [-5.989, 1.405, -10.025], [-2.008, 1.407, -10.004], [0.004, 5.679, -9.988], [-3.998, 5.649, -9.969], [-6.005, 2.826, -8.002], [-1.998, 2.829, -7.994], [-8.002, 4.244, -8.011], [-4.002, 4.231, -8.0], [-6.004, 1.415, -6.004], [-2.001, 1.415, -6.004], [-4.002, 0.0, -6.004], [0.0, 0.0, -6.004], [-4.002, 4.245, -4.002], [0.0, 4.245, -4.002], [-2.001, 2.83, -4.002], [-6.004, 2.83, -4.002], [-2.001, 1.415, -2.001], [-6.004, 1.415, -2.001], [0.0, 0.0, -2.001], [-4.002, 0.0, -2.001], [0.0, 4.245, 0.0], [-4.002, 4.245, 0.0], [-6.004, 2.83, 0.0], [-2.001, 2.83, 0.0], [-6.004, 1.415, 2.001], [-2.001, 1.415, 2.001], [-4.002, 0.0, 2.001], [0.0, 0.0, 2.001], [-4.002, 4.245, 4.002], [0.0, 4.245, 4.002], [-2.001, 2.83, 4.002], [-6.004, 2.83, 4.002], [-2.001, 1.415, 6.004], [-6.004, 1.415, 6.004], [0.0, 0.0, 6.004], [-4.002, 0.0, 6.004], [-4.03, 4.237, 7.961], [-7.987, 4.243, 8.063], [-2.018, 2.887, 7.961], [-5.994, 2.804, 8.037], [-2.039, 1.394, 9.861], [-4.046, 5.6, 9.954], [-7.973, 5.808, 9.993], [-5.961, 1.496, 10.111], [-3.913, 4.1, 11.965], [0.011, 5.442, 12.456], [-2.705, 1.227, 12.939], [-6.476, 2.914, 13.625], [-5.091, 5.857, 14.898], [-1.34, 3.428, 15.187], [-6.414, 2.817, 17.016], [-7.516, 5.646, 17.201], [-3.704, 4.243, 17.324], [-4.797, 1.458, 18.126], [-0.707, 2.717, 17.852], [-1.376, 4.345, 19.37], [-5.36, 5.658, 19.87], [-2.449, 1.416, 19.976], [-6.623, 2.852, 20.141], [-4.807, 1.119, 22.04], [-0.774, 2.463, 22.467], [-3.486, 3.974, 21.855], [-7.71, 5.367, 21.932], [-1.321, 3.954, 24.241], [-5.353, 5.285, 23.818], [-2.64, 1.143, 24.426], [-6.422, 2.535, 24.344], [-4.751, 1.49, 26.91], [-0.775, 2.827, 26.391], [-3.675, 4.238, 26.34], [-7.486, 5.667, 26.142]]}, "structure_relaxed_in_r2scan": {"lattice_angstrom": [[0.0, 5.66, 0.0], [-8.005, 0.0, 0.0], [0.462, 2.835, 49.213]], "species": ["Si", "Si", "La", "La", "Si", "Si", "Te", "Te", "La", "La", "Te", "Te", "Be", "Be", "Be", "Te", "Te", "Te", "Te", "Be", "Be", "Be", "Be", "Te", "Te", "Te", "Te", "Be", "Be", "Te", "Te", "Be", "Be", "Te", "Te", "Be", "Be", "Te", "Te", "Be", "Be", "Te", "Te", "Be", "Be", "Te", "Te", "Be", "Be", "Te", "Te", "Be", "Be", "Te", "Te", "Be", "Be", "Te", "Be", "Be", "Te", "Te", "Te", "La", "La", "Te", "Te", "Si", "La", "La", "Si", "Si", "Si", "Si", "La", "La", "Si", "Si", "La", "La", "Si", "Si", "La", "La", "Si", "Si", "La", "La"], "cartesian_positions_angstrom": [[-1.828, 1.467, -20.894], [-5.894, 2.751, -20.61], [-7.067, 5.737, -20.036], [-2.949, 4.326, -20.115], [-0.199, 2.908, -19.901], [-1.014, 2.974, -17.695], [-1.275, 5.819, -17.555], [-5.169, 4.793, -17.342], [-3.779, 1.94, -16.738], [-7.689, 4.46, -15.258], [-5.98, 1.565, -14.18], [-1.913, 1.461, -14.078], [-3.969, 0.461, -13.524], [-6.04, 2.831, -11.997], [-1.981, 2.816, -11.993], [-4.01, 4.261, -12.018], [-0.006, 4.229, -12.008], [-5.996, 1.404, -10.019], [-2.011, 1.407, -10.002], [-0.0, 5.658, -10.011], [-4.003, 5.652, -9.968], [-6.008, 2.824, -8.0], [-1.997, 2.824, -7.994], [-8.004, 4.247, -8.014], [-4.003, 4.233, -8.0], [-6.004, 1.415, -6.004], [-2.001, 1.415, -6.004], [-4.002, 0.0, -6.004], [0.0, 0.0, -6.004], [-4.002, 4.245, -4.002], [0.0, 4.245, -4.002], [-2.001, 2.83, -4.002], [-6.004, 2.83, -4.002], [-2.001, 1.415, -2.001], [-6.004, 1.415, -2.001], [0.0, 0.0, -2.001], [-4.002, 0.0, -2.001], [0.0, 4.245, 0.0], [-4.002, 4.245, 0.0], [-6.004, 2.83, 0.0], [-2.001, 2.83, 0.0], [-6.004, 1.415, 2.001], [-2.001, 1.415, 2.001], [-4.002, 0.0, 2.001], [0.0, 0.0, 2.001], [-4.002, 4.245, 4.002], [0.0, 4.245, 4.002], [-2.001, 2.83, 4.002], [-6.004, 2.83, 4.002], [-2.001, 1.415, 6.004], [-6.004, 1.415, 6.004], [0.0, 0.0, 6.004], [-4.002, 0.0, 6.004], [-4.018, 4.233, 7.954], [-7.972, 4.235, 8.055], [-2.003, 2.887, 7.952], [-5.984, 2.793, 8.039], [-2.006, 1.405, 9.851], [-4.041, 5.606, 9.929], [-7.97, 5.776, 9.999], [-5.964, 1.466, 10.09], [-3.922, 4.09, 11.952], [-0.028, 5.349, 12.473], [-2.7, 1.202, 12.88], [-6.417, 2.983, 13.762], [-5.078, 5.876, 14.932], [-1.373, 3.356, 15.377], [-6.402, 2.856, 17.031], [-7.546, 5.733, 17.188], [-3.77, 4.368, 17.437], [-4.8, 1.548, 18.204], [-0.686, 2.787, 17.902], [-1.355, 4.484, 19.367], [-5.346, 5.722, 19.933], [-2.501, 1.53, 20.075], [-6.659, 2.914, 20.191], [-4.845, 1.236, 22.189], [-0.825, 2.48, 22.598], [-3.477, 4.033, 21.905], [-7.731, 5.423, 21.98], [-1.361, 4.072, 24.285], [-5.375, 5.314, 23.881], [-2.734, 1.204, 24.563], [-6.48, 2.596, 24.459], [-4.841, 1.618, 27.086], [-0.869, 2.9, 26.508], [-3.71, 4.338, 26.416], [-7.531, 5.74, 26.277]]}}, {"contact_face": "(100)", "contact_strains_percent": [-0.2, -6.8], "area_angstrom2": 45.3, "formula": "Be24La20Si16Te28", "electron_barrier_eV": 1.52, "hole_barrier_eV": 0.89, "interface_energy_J_per_m2": -0.79, "k_mesh": [4, 4, 1], "largest_force_eV_per_angstrom": 0.047, "relaxation_settled": true, "thickest_mixed_layer_angstrom": 0.0, "contact_atoms": 36, "contact_atoms_over_3.6_angstrom_from_the_semiconductors": 28, "structure_from_the_learned_potential": {"lattice_angstrom": [[4.002, 5.66, 0.0], [-4.002, 5.66, 0.0], [-0.015, 0.007, 46.539]], "species": ["Si", "Si", "Si", "Si", "La", "La", "La", "La", "Te", "Te", "Te", "Te", "Be", "Be", "Be", "Be", "Te", "Te", "Be", "Be", "Te", "Te", "Te", "Te", "Be", "Be", "Te", "Te", "Be", "Be", "Te", "Te", "Be", "Be", "Te", "Te", "Be", "Be", "Te", "Te", "Be", "Be", "Te", "Te", "Be", "Be", "Te", "Te", "Be", "Be", "Te", "Te", "Be", "Be", "Be", "Be", "Te", "Te", "Te", "Te", "La", "La", "La", "La", "Si", "Si", "Si", "Si", "La", "La", "La", "La", "Si", "Si", "Si", "Si", "La", "La", "La", "La", "Si", "Si", "Si", "Si", "La", "La", "La", "La"], "cartesian_positions_angstrom": [[2.003, 5.601, -18.074], [-1.999, 5.601, -18.074], [0.003, 9.922, -17.488], [0.003, 4.262, -17.488], [0.003, 1.486, -16.421], [0.003, 7.146, -16.421], [-2.001, 4.361, -15.019], [2.001, 4.361, -15.019], [2.008, 7.171, -13.889], [-1.994, 7.171, -13.889], [0.006, 4.274, -12.084], [0.007, 9.935, -12.084], [2.007, 8.54, -11.864], [-1.994, 8.54, -11.864], [0.004, 5.668, -10.038], [0.004, 11.328, -10.037], [-1.997, 7.062, -9.968], [2.006, 7.062, -9.968], [-2.0, 8.496, -7.984], [2.003, 8.496, -7.984], [0.003, 4.248, -8.024], [0.002, 9.907, -8.023], [-2.001, 7.075, -6.004], [2.001, 7.075, -6.004], [-4.002, 5.66, -6.004], [0.0, 5.66, -6.004], [0.0, 9.905, -4.002], [0.0, 4.245, -4.002], [-2.001, 8.49, -4.002], [-2.001, 2.83, -4.002], [-2.001, 7.075, -2.001], [2.001, 7.075, -2.001], [0.0, 0.0, -2.001], [0.0, 5.66, -2.001], [0.0, 9.905, 0.0], [0.0, 4.245, 0.0], [2.001, 2.83, 0.0], [-2.001, 2.83, 0.0], [-2.001, 7.075, 2.001], [2.001, 7.075, 2.001], [-4.002, 5.66, 2.001], [0.0, 5.66, 2.001], [0.0, 9.905, 4.002], [0.0, 4.245, 4.002], [2.001, 2.83, 4.002], [-2.001, 2.83, 4.002], [-2.001, 7.075, 6.004], [2.001, 7.075, 6.004], [-4.002, 5.66, 6.004], [0.0, 5.66, 6.004], [-0.002, 9.883, 7.973], [-0.002, 4.222, 7.973], [1.999, 8.485, 8.024], [-2.003, 8.485, 8.024], [-0.004, 11.364, 9.866], [-0.004, 5.704, 9.866], [1.998, 7.097, 10.078], [-2.004, 7.097, 10.078], [0.004, 4.335, 11.89], [0.004, 9.995, 11.89], [-0.025, 1.526, 13.02], [-0.025, 7.186, 13.02], [1.993, 4.317, 14.425], [-2.009, 4.317, 14.425], [-2.016, 7.096, 15.488], [1.986, 7.096, 15.488], [-0.012, 2.771, 16.075], [-0.012, 8.432, 16.075], [-0.014, 5.635, 17.426], [-0.014, 11.295, 17.426], [1.989, 8.444, 18.521], [-2.013, 8.444, 18.521], [1.988, 5.617, 19.867], [-2.014, 5.617, 19.867], [-0.012, 9.926, 20.377], [-0.012, 4.266, 20.377], [-0.013, 7.105, 21.719], [-0.013, 1.445, 21.719], [-2.013, 4.279, 22.825], [1.99, 4.279, 22.825], [1.988, 7.102, 24.164], [-2.014, 7.102, 24.164], [-0.013, 8.449, 24.675], [-0.013, 2.788, 24.675], [-0.014, 5.618, 26.021], [-0.014, 11.278, 26.021], [1.989, 8.47, 27.113], [-2.014, 8.47, 27.113]]}, "structure_relaxed_in_r2scan": {"lattice_angstrom": [[4.002, 5.66, 0.0], [-4.002, 5.66, 0.0], [-0.016, 0.017, 46.673]], "species": ["Si", "Si", "Si", "Si", "La", "La", "La", "La", "Te", "Te", "Te", "Te", "Be", "Be", "Be", "Be", "Te", "Te", "Be", "Be", "Te", "Te", "Te", "Te", "Be", "Be", "Te", "Te", "Be", "Be", "Te", "Te", "Be", "Be", "Te", "Te", "Be", "Be", "Te", "Te", "Be", "Be", "Te", "Te", "Be", "Be", "Te", "Te", "Be", "Be", "Te", "Te", "Be", "Be", "Be", "Be", "Te", "Te", "Te", "Te", "La", "La", "La", "La", "Si", "Si", "Si", "Si", "La", "La", "La", "La", "Si", "Si", "Si", "Si", "La", "La", "La", "La", "Si", "Si", "Si", "Si", "La", "La", "La", "La"], "cartesian_positions_angstrom": [[2.003, 5.601, -18.075], [-1.999, 5.601, -18.075], [0.002, 9.913, -17.544], [0.002, 4.253, -17.544], [0.003, 1.493, -16.405], [0.003, 7.153, -16.405], [-2.0, 4.377, -15.037], [2.002, 4.377, -15.037], [2.006, 7.188, -13.871], [-1.997, 7.188, -13.871], [0.003, 4.276, -12.058], [0.003, 9.936, -12.058], [2.004, 8.538, -11.847], [-1.998, 8.538, -11.848], [0.002, 5.667, -10.028], [0.002, 11.327, -10.028], [-1.999, 7.065, -9.954], [2.003, 7.065, -9.954], [-2.0, 8.497, -7.983], [2.002, 8.497, -7.983], [0.002, 4.249, -8.012], [0.002, 9.909, -8.012], [-2.001, 7.075, -6.004], [2.001, 7.075, -6.004], [-4.002, 5.66, -6.004], [0.0, 5.66, -6.004], [0.0, 9.905, -4.002], [0.0, 4.245, -4.002], [-2.001, 8.49, -4.002], [-2.001, 2.83, -4.002], [-2.001, 7.075, -2.001], [2.001, 7.075, -2.001], [0.0, 0.0, -2.001], [0.0, 5.66, -2.001], [0.0, 9.905, 0.0], [0.0, 4.245, 0.0], [2.001, 2.83, 0.0], [-2.001, 2.83, 0.0], [-2.001, 7.075, 2.001], [2.001, 7.075, 2.001], [-4.002, 5.66, 2.001], [0.0, 5.66, 2.001], [0.0, 9.905, 4.002], [0.0, 4.245, 4.002], [2.001, 2.83, 4.002], [-2.001, 2.83, 4.002], [-2.001, 7.075, 6.004], [2.001, 7.075, 6.004], [-4.002, 5.66, 6.004], [0.0, 5.66, 6.004], [-0.003, 9.884, 7.953], [-0.003, 4.223, 7.953], [1.999, 8.489, 8.018], [-2.004, 8.489, 8.018], [-0.004, 11.364, 9.837], [-0.004, 5.704, 9.837], [1.997, 7.101, 10.045], [-2.005, 7.101, 10.045], [-0.002, 4.353, 11.851], [-0.002, 10.014, 11.851], [-0.017, 1.545, 13.013], [-0.017, 7.205, 13.013], [1.994, 4.327, 14.377], [-2.009, 4.327, 14.377], [-2.015, 7.09, 15.508], [1.987, 7.09, 15.508], [-0.012, 2.774, 16.039], [-0.012, 8.434, 16.039], [-0.013, 5.6, 17.389], [-0.013, 11.26, 17.389], [1.989, 8.423, 18.543], [-2.013, 8.423, 18.543], [1.988, 5.628, 19.884], [-2.014, 5.628, 19.884], [-0.013, 9.911, 20.395], [-0.013, 4.25, 20.395], [-0.014, 7.127, 21.71], [-0.014, 1.467, 21.71], [-2.014, 4.3, 22.903], [1.988, 4.3, 22.903], [1.988, 7.086, 24.22], [-2.014, 7.086, 24.22], [-0.013, 8.464, 24.729], [-0.013, 2.803, 24.729], [-0.014, 5.602, 26.08], [-0.014, 11.262, 26.08], [1.988, 8.44, 27.235], [-2.015, 8.44, 27.235]]}}], "notes_on_the_results": {"notes": ["in cells 1 and 2 the two interfaces together are rich in the semiconductor's anions, as the search could choose among a face's endings and add atoms; a real contact with fewer to draw on could have another barrier", "in 1 of its 2 cells the two crystals have mixed, so the interface isn't abrupt: the barrier there is that of the mixed layer found, and not of the contact's own crystal and face, and the interface energy includes the heat of that reaction, as far as this thin cell and short search let it go", "the search could add or remove atoms at the chemical potentials given, as if from a reservoir, and the interface energy includes what that gained; had the two crystals been their only source, with pure elements left over, the same cells would give −0.17 J/m², or less if those elements reacted in turn"]}, "run_times": ["structure search with the learned potential PET-MAD, 3 runs (88 to 117 atoms): 440 to 867 s each on 16 vCPUs (AMD EPYC).", "r²SCAN relaxation in our DFT code, 2 runs (88 atoms): 52 to 141 s each on 16 vCPUs (AMD EPYC).", "r²SCAN single point in our DFT code (88 atoms): 570 s on 16 vCPUs (AMD EPYC).", "r²SCAN single point in our DFT code (88 atoms): 84 s on 16 vCPUs (AMD EPYC)."]}